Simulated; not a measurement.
{"formula": "Cs3TiF7", "space_group": "P4/mbm", "property": "infrared spectrum", "method": {"name": "r²SCAN, from the harmonic vibrations at Γ and the Born charges", "program": "dft", "known_error": "In our tests of r²SCAN on 200 measured infrared and Raman lines of 41 crystals, half of the frequencies were within 1.6% and nine in ten within 7%, soft ones worst, but no intensity was compared with a measurement."}, "notes": ["By symmetry, the optical modes are 4A1g + 3B1g + 4B2g + 5Eg, seen in Raman spectra alone; 6A2u + 12Eu, seen in infrared spectra alone; and 3A1u + 3A2g + 5B1u + B2u, seen in neither.", "Only a few kinds of bond are examined in naming a mode's motion, so it may also stretch others.", "The lines are at their harmonic, transverse frequencies. Stability away from Γ wasn't calculated. Intensities are areas, averaged over directions and for a mole of the formula as it's written. A relative one has the largest as 100, and is null where symmetry forbids the line. Brackets give the direction of the field that is absorbed. Only the main shares of the kinetic energy are given.", "The remaining notes are on the crystal's structure and ground state.", "The gap of a halide in r²SCAN is typically 25 to 35% too narrow, by our tests."], "structure": {"cell": {"a": 8.41, "c": 6.311}, "sites": [["Cs", "2a", 0, 0, 0], ["Cs", "4h", 0.191, 0.691, 0.5], ["Ti", "2d", 0, 0.5, 0], ["F", "2b", 0, 0, 0.5], ["F", "4g", 0.1573, 0.6573, 0], ["F", "8k", 0.3898, 0.8898, 0.2123]], "relaxed_in": "r²SCAN", "starting_structure": "a measured one from the Crystallography Open Database"}, "values": {"infrared_active_lines": 18, "strongest_line_cm-1": 552, "its_intensity_km_per_mol": 1510, "total_intensity_km_per_mol": 3186, "highest_polar_longitudinal_frequency_cm-1": 637, "lines": [{"frequency_cm-1": 39, "symmetry": "Eu (⊥ c)", "relative_intensity": 0, "raman_active": false, "kinetic_energy": "Cs 83%"}, {"frequency_cm-1": 39, "symmetry": "B1g", "relative_intensity": null, "raman_active": true, "kinetic_energy": "Cs 94%"}, {"frequency_cm-1": 39, "symmetry": "A1u", "relative_intensity": null, "raman_active": false, "kinetic_energy": "Cs 98%"}, {"frequency_cm-1": 43, "symmetry": "A2u (∥ c)", "relative_intensity": 3, "raman_active": false, "kinetic_energy": "Cs 81%, F 16%"}, {"frequency_cm-1": 46, "symmetry": "Eu (⊥ c)", "relative_intensity": 1, "raman_active": false, "kinetic_energy": "Cs 93%"}, {"frequency_cm-1": 58, "symmetry": "Eu (⊥ c)", "relative_intensity": 0, "raman_active": false, "kinetic_energy": "Cs 85%"}, {"frequency_cm-1": 58, "symmetry": "A2g", "relative_intensity": null, "raman_active": false, "kinetic_energy": "F 90%", "motion": "turns TiF₆ groups"}, {"frequency_cm-1": 60, "symmetry": "B1u", "relative_intensity": null, "raman_active": false, "kinetic_energy": "Cs 82%"}, {"frequency_cm-1": 64, "symmetry": "Eg", "relative_intensity": null, "raman_active": true, "kinetic_energy": "F 73%, Cs 27%", "motion": "turns TiF₆ groups"}, {"frequency_cm-1": 68, "symmetry": "A1g", "relative_intensity": null, "raman_active": true, "kinetic_energy": "Cs 100%"}, {"frequency_cm-1": 70, "symmetry": "B1g", "relative_intensity": null, "raman_active": true, "kinetic_energy": "F 94%", "motion": "turns TiF₆ groups"}, {"frequency_cm-1": 72, "symmetry": "Eg", "relative_intensity": null, "raman_active": true, "kinetic_energy": "Cs 67%, F 33%"}, {"frequency_cm-1": 75, "symmetry": "A1u", "relative_intensity": null, "raman_active": false, "kinetic_energy": "F 99%"}, {"frequency_cm-1": 75, "symmetry": "A2u (∥ c)", "relative_intensity": 3, "raman_active": false, "kinetic_energy": "F 92%"}, {"frequency_cm-1": 78, "symmetry": "A2g", "relative_intensity": null, "raman_active": false, "kinetic_energy": "Cs 90%"}, {"frequency_cm-1": 82, "symmetry": "Eu (⊥ c)", "relative_intensity": 2, "raman_active": false, "kinetic_energy": "F 48%, Cs 34%, Ti 18%", "motion": "shifts TiF₆ groups"}, {"frequency_cm-1": 85, "symmetry": "Eg", "relative_intensity": null, "raman_active": true, "kinetic_energy": "F 94%", "motion": "turns TiF₆ groups"}, {"frequency_cm-1": 89, "symmetry": "B2g", "relative_intensity": null, "raman_active": true, "kinetic_energy": "Cs 100%"}, {"frequency_cm-1": 96, "symmetry": "B1u", "relative_intensity": null, "raman_active": false, "kinetic_energy": "F 62%, Ti 20%, Cs 18%", "motion": "shifts TiF₆ groups"}, {"frequency_cm-1": 96, "symmetry": "Eu (⊥ c)", "relative_intensity": 6, "raman_active": false, "kinetic_energy": "F 52%, Cs 30%, Ti 18%", "motion": "shifts TiF₆ groups"}, {"frequency_cm-1": 104, "symmetry": "A2u (∥ c)", "relative_intensity": 9, "raman_active": false, "kinetic_energy": "F 46%, Cs 45%"}, {"frequency_cm-1": 117, "symmetry": "Eu (⊥ c)", "relative_intensity": 13, "raman_active": false, "kinetic_energy": "F 96%"}, {"frequency_cm-1": 145, "symmetry": "B2u", "relative_intensity": null, "raman_active": false, "kinetic_energy": "F 100%", "motion": "bends TiF₆ groups"}, {"frequency_cm-1": 150, "symmetry": "A1u", "relative_intensity": null, "raman_active": false, "kinetic_energy": "F 99%", "motion": "bends TiF₆ groups"}, {"frequency_cm-1": 151, "symmetry": "Eu (⊥ c)", "relative_intensity": 0, "raman_active": false, "kinetic_energy": "F 99%", "motion": "bends TiF₆ groups"}, {"frequency_cm-1": 157, "symmetry": "Eu (⊥ c)", "relative_intensity": 1, "raman_active": false, "kinetic_energy": "F 95%"}, {"frequency_cm-1": 163, "symmetry": "B1u", "relative_intensity": null, "raman_active": false, "kinetic_energy": "F 100%", "motion": "bends TiF₆ groups"}, {"frequency_cm-1": 175, "symmetry": "A2u (∥ c)", "relative_intensity": 0, "raman_active": false, "kinetic_energy": "F 100%", "motion": "bends TiF₆ groups"}, {"frequency_cm-1": 272, "symmetry": "B1g", "relative_intensity": null, "raman_active": true, "kinetic_energy": "F 100%", "motion": "bends TiF₆ groups"}, {"frequency_cm-1": 275, "symmetry": "Eg", "relative_intensity": null, "raman_active": true, "kinetic_energy": "F 100%", "motion": "bends TiF₆ groups"}, {"frequency_cm-1": 275, "symmetry": "Eu (⊥ c)", "relative_intensity": 2, "raman_active": false, "kinetic_energy": "F 75%, Ti 24%", "motion": "bends TiF₆ groups"}, {"frequency_cm-1": 276, "symmetry": "B2g", "relative_intensity": null, "raman_active": true, "kinetic_energy": "F 100%", "motion": "bends TiF₆ groups"}, {"frequency_cm-1": 278, "symmetry": "A1g", "relative_intensity": null, "raman_active": true, "kinetic_energy": "F 100%", "motion": "bends TiF₆ groups"}, {"frequency_cm-1": 283, "symmetry": "Eu (⊥ c)", "relative_intensity": 6, "raman_active": false, "kinetic_energy": "F 74%, Ti 25%", "motion": "bends TiF₆ groups"}, {"frequency_cm-1": 284, "symmetry": "A2g", "relative_intensity": null, "raman_active": false, "kinetic_energy": "F 100%", "motion": "bends TiF₆ groups"}, {"frequency_cm-1": 290, "symmetry": "A2u (∥ c)", "relative_intensity": 4, "raman_active": false, "kinetic_energy": "F 70%, Ti 29%", "motion": "bends TiF₆ groups"}, {"frequency_cm-1": 290, "symmetry": "B1u", "relative_intensity": null, "raman_active": false, "kinetic_energy": "F 71%, Ti 29%", "motion": "bends TiF₆ groups"}, {"frequency_cm-1": 471, "symmetry": "Eg", "relative_intensity": null, "raman_active": true, "kinetic_energy": "F 100%", "motion": "stretches Ti–F antisymmetrically"}, {"frequency_cm-1": 474, "symmetry": "A1g", "relative_intensity": null, "raman_active": true, "kinetic_energy": "F 100%", "motion": "stretches Ti–F antisymmetrically"}, {"frequency_cm-1": 487, "symmetry": "B2g", "relative_intensity": null, "raman_active": true, "kinetic_energy": "F 100%", "motion": "stretches Ti–F antisymmetrically"}, {"frequency_cm-1": 552, "symmetry": "Eu (⊥ c)", "relative_intensity": 100, "raman_active": false, "kinetic_energy": "F 55%, Ti 45%", "motion": "stretches Ti–F antisymmetrically"}, {"frequency_cm-1": 562, "symmetry": "A2u (∥ c)", "relative_intensity": 58, "raman_active": false, "kinetic_energy": "F 54%, Ti 46%", "motion": "stretches Ti–F antisymmetrically"}, {"frequency_cm-1": 563, "symmetry": "B1u", "relative_intensity": null, "raman_active": false, "kinetic_energy": "F 54%, Ti 46%", "motion": "stretches Ti–F antisymmetrically"}, {"frequency_cm-1": 600, "symmetry": "A1g", "relative_intensity": null, "raman_active": true, "kinetic_energy": "F 100%", "motion": "stretches Ti–F symmetrically"}, {"frequency_cm-1": 601, "symmetry": "B2g", "relative_intensity": null, "raman_active": true, "kinetic_energy": "F 100%", "motion": "stretches Ti–F symmetrically"}, {"frequency_cm-1": 605, "symmetry": "Eu (⊥ c)", "relative_intensity": 0, "raman_active": false, "kinetic_energy": "F 54%, Ti 46%", "motion": "stretches Ti–F antisymmetrically"}]}, "ground_state": {"method": "r²SCAN", "program": "dft", "energy_above_hull_meV_per_atom": 0, "magnetic_order": "none"}, "notes_on_the_results": {"notes": ["The Born charges, as means over directions and each element's atoms, are 1.35 for Cs, 4.38 for Ti and −1.21 for F. A line's dipole needn't follow from the mean Born charges, since their principal values run from −2.08 to −0.75 for F."]}, "run_times": {"this_property": ["r²SCAN DFPT Γ-point phonons, permittivity and Born charges with their ground state (22 atoms, 24 k-points, further k-points of its own for the field's response): 47 s on 16 vCPUs (AMD EPYC)."]}}